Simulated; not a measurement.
{"material": "I4/mcm FeSn₂(101) on I4/mmm MoSi₂(101)", "family": "joints between two conductors", "design": {"substrate": "MoSi2", "film": "FeSn2", "fit": 1}, "method": "One abrupt interface between two stoichiometric slabs in vacuum, at 0 K, with the film strained to the substrate. Indices are on the axes of each space group's standard setting. Each crystal was relaxed beforehand in r²SCAN+rVV10 in VASP. The learned potential PET-MAD ranked its faces and endings, and with D3 chose the arrangement, and but for magnetic metals and some other magnets set the film's thinning and inner displacements and each slab's far face, which DFT holds as they are. r²SCAN+rVV10 in our DFT code (PAW, 480 eV, dipole correction) relaxed up to 6 Å on each side of the interface, and the same atoms of each slab alone, for up to three pairs of endings. The values are those of the pair with the highest work of separation less the cost of its two cuts, which is the potential's less what the bare slabs gain in DFT.", "check_against_measurements": {"summary": "The works were compared with published values for 30 pairs. The 6 pairs of solid elements, whose values rest on estimated surface energies, were 0.27 J/m² off (root mean square), but the 24 of a metal on a carbide, nitride or boride, mostly measured as liquid drops and then raised by 28% (the median by which the solid metals' calculated surface energies exceed their liquids' measured surface tensions), were 1.3 J/m² too high on average, and their differences hardly beat predicting none (1.15 against 1.26 J/m²). The work functions of 41 faces, nearly all of elements, were 0.31 eV off, and 0.11 eV too low on average. Works between other compounds, and the distance, are unchecked. About a fifth of the library was added after this comparison: most of its magnets, ordered alloys and semimetals, every crystal of over 24 atoms, and those with Pr, Nd or a noble gas.", "properties": {"work of separation": {"bar": "missed, with an error in a change of 1.18 J/m², against a bar of 0.45 and 1.44 for predicting no change", "least_change_taken_as_resolved": "1.45 J/m²"}, "contact potential": {"bar": "missed, with an error in a change of 0.41 eV, against a bar of 0.30 and 0.82 for predicting no change", "least_change_taken_as_resolved": "0.45 eV"}}}, "warnings": ["r²SCAN often makes a magnetic metal's moments too large, as it may FeSn₂'s.", "Nothing tests how far the two crystals would react in time, or whether this interface could be grown. Other faces, endings or oxygen contents can give very different values."], "substrate": {"formula": "MoSi2", "space_group": "I4/mmm", "lattice_lengths_A": [3.198, 3.198, 7.817], "face": "(101)", "cells_in_the_ending": 1, "outer_planes_before_relaxing": "Si, Mo at 1.0 Å, Si at 2.0 Å, Si at 3.0 Å", "on_the_relaxed_bare_face": "each element's outermost atom lies at a depth of 0.0 Å for Si and 0.9 Å for Mo", "bare_work_function_eV": 5.12}, "film": {"formula": "FeSn2", "space_group": "I4/mcm", "lattice_lengths_A": [6.555, 6.555, 5.298], "face": "(101)", "cells_in_the_ending": 1, "outer_planes_before_relaxing": "Sn₂, Fe₂ at 0.4 Å, Sn₂ at 0.7 Å, Sn₂ at 2.1 Å", "on_the_relaxed_bare_face": "each element's outermost atom lies at a depth of 0.0 Å for Sn and 0.6 Å for Fe", "space_group_note": "The group is that without the spins. The cell was relaxed in a magnetic order of lower symmetry.", "note": "The lattice lengths are the unstrained crystal's, and the bare levels the strained film's.", "bare_work_function_eV": 4.3}, "fit": "1 cell of FeSn₂(101) on 4 of MoSi₂(101), with [010] along [010], in 54.0 Å² and 84 atoms; the film is strained by +0.2% and −2.4% in the plane and +1.2% along its normal", "values": {"work_of_separation_J_per_m2": 2.13, "shortest_distance_across_A": 2.29, "contact_potential_eV": -0.82}, "standard_errors": {}, "definitions": {"work_of_separation_J_per_m2": "The energy to part the interface into two relaxed slabs, with the film still strained.", "shortest_distance_across_A": "The shortest distance between an atom of the substrate and one of the film.", "contact_potential_eV": "The film's work function less the substrate's, on the bare faces that join."}, "search": ["the learned potential PET-MAD, with D3's dispersion, relaxed 32 placings, and has a work of separation of 2.84 J/m² for this one", "MoSi₂ ends, before relaxing and in one cell of its face, in Si, Mo at 1.0 Å, Si at 2.0 Å, Si at 3.0 Å", "FeSn₂ ends, before relaxing and in one cell of its face, in Sn₂, Fe₂ at 0.4 Å, Sn₂ at 0.7 Å, Sn₂ at 2.1 Å", "the potential has no spin, and was given Cr in place of Fe", "in the search, magnetic FeSn₂ kept its bulk's structure throughout"], "other_endings": [], "bonding": "shortest distance across 2.29 Å (Fe–Si, the film's atom first); contacts within 1.17 times their covalent radii and 0.7 Å of both atoms' shortest: Fe–Si 5.6 per nm² at 2.29–2.67 Å, Sn–Si 9.3 per nm² at 2.68–2.90 Å, Sn–Mo 7.4 per nm² at 2.74–3.38 Å", "magnetism": ["bulk FeSn₂ is antiferromagnetic, with 2.4 µB on Fe, which came lowest from 7 collinear starts in VASP's r²SCAN before it was relaxed, by 20 meV for each magnetic atom; longer and non-collinear orders weren't tried, and the real crystal's may differ", "in our DFT code's spheres, which differ from VASP's, its magnetic atoms nearest the interface have 2.1 µB on Fe, against 2.6 µB on Fe at the bare face; inside the slab they have 2.4 µB on Fe", "FeSn₂'s cells are counted as magnetic ones, and its slab's moments needn't cancel", "with spins started as in the bulk, the joined cell has −0.4 µB, and its parts 0.0"], "moments_of_the_structures_atoms_bohr_magnetons": [-0.0, -0.0, 0.0, 0.0, -0.0, -0.0, -0.0, 0.01, -0.0, 0.0, -0.06, -0.02, 0.0, 0.0, 0.0, -0.0, 0.0, 0.0, -0.0, 0.0, 0.0, -0.0, 0.02, -0.03, -0.0, -0.0, 0.0, 0.0, -0.0, 0.0, 0.0, 0.0, -0.0, -0.0, -0.02, 0.03, 0.0, -0.0, -0.0, -0.0, 0.0, -0.0, -0.0, -0.01, -0.0, -0.0, -0.01, -0.03, 0.03, -0.03, 2.85, -2.86, -0.02, 0.02, 0.0, -0.0, 2.47, -2.47, 0.01, -0.01, -0.01, 0.01, 2.42, -2.4, -0.0, 0.0, -0.0, 0.0, 2.37, -2.43, -0.0, -0.0, -0.01, 0.01, 2.41, -2.48, 0.0, 0.01, -0.0, -0.02, 2.09, -2.14, -0.01, 0.0], "structure": {"cell_A": [[-6.396, 0.0, 0.0], [0.0, -8.446, 0.0], [0.0, 0.0, 38.4]], "symbols": "Si Mo Si Si Mo Si Si Mo Si Si Mo Si Si Mo Si Si Mo Si Si Mo Si Si Mo Si Si Mo Si Si Mo Si Si Mo Si Si Mo Si Si Mo Si Si Mo Si Si Mo Si Si Mo Si Sn Sn Fe Fe Sn Sn Sn Sn Fe Fe Sn Sn Sn Sn Fe Fe Sn Sn Sn Sn Fe Fe Sn Sn Sn Sn Fe Fe Sn Sn Sn Sn Fe Fe Sn Sn", "substrate_atoms": 48, "positions_from_the_learned_potential_A": [[-3.2, -1.15, 7.53], [-3.2, -3.58, 8.43], [-1.6, -1.81, 9.33], [-1.6, -4.22, 10.31], [-3.2, -2.43, 11.33], [-1.6, -0.62, 12.3], [-1.6, -3.02, 13.28], [-3.2, -1.21, 14.24], [-3.21, -3.64, 15.28], [-1.61, -1.78, 16.18], [-4.8, -4.23, 17.2], [-3.2, -2.45, 17.99], [-1.6, -5.37, 7.53], [-1.6, -7.8, 8.43], [-6.39, -6.04, 9.33], [-6.4, -8.44, 10.31], [-1.6, -6.65, 11.33], [-6.4, -4.85, 12.3], [-6.4, -7.23, 13.28], [-1.6, -5.43, 14.26], [-1.63, -7.84, 15.25], [-0.03, -6.03, 16.28], [-3.21, -0.03, 17.17], [-1.66, -6.86, 18.25], [-6.4, -1.15, 7.53], [-6.39, -3.58, 8.43], [-4.8, -1.81, 9.33], [-4.8, -4.22, 10.31], [-0.0, -2.43, 11.33], [-4.8, -0.62, 12.3], [-4.8, -3.02, 13.27], [-6.4, -1.21, 14.24], [-6.38, -3.65, 15.26], [-4.8, -1.78, 16.18], [-1.59, -4.22, 17.16], [-0.01, -2.41, 17.92], [-4.8, -5.37, 7.53], [-4.8, -7.8, 8.43], [-3.2, -6.04, 9.33], [-3.2, -8.44, 10.31], [-4.8, -6.65, 11.33], [-3.2, -4.85, 12.3], [-3.2, -7.23, 13.27], [-4.79, -5.43, 14.27], [-4.79, -7.84, 15.25], [-3.17, -6.02, 16.25], [-0.0, -8.44, 17.08], [-4.76, -6.71, 18.07], [-1.34, -5.71, 30.87], [-4.54, -1.49, 30.87], [-3.51, -7.37, 30.5], [-0.31, -3.15, 30.5], [-1.34, -0.58, 30.13], [-4.54, -4.81, 30.13], [-2.48, -3.16, 28.78], [-5.68, -7.38, 28.78], [-3.51, -0.59, 28.41], [-0.31, -4.82, 28.41], [-2.48, -6.48, 28.04], [-5.68, -2.25, 28.04], [-1.34, -0.61, 26.7], [-4.54, -4.83, 26.7], [-3.51, -2.26, 26.33], [-0.31, -6.49, 26.33], [-1.34, -3.92, 25.96], [-4.54, -8.14, 25.96], [-2.48, -6.5, 24.61], [-5.68, -2.27, 24.61], [-3.51, -3.93, 24.24], [-0.31, -8.16, 24.24], [-2.48, -1.37, 23.87], [-5.68, -5.59, 23.87], [-1.34, -3.94, 22.53], [-4.54, -8.17, 22.53], [-3.51, -5.6, 22.16], [-0.31, -1.38, 22.16], [-1.34, -7.26, 21.79], [-4.54, -3.04, 21.79], [-2.48, -1.39, 20.44], [-5.68, -5.61, 20.44], [-3.51, -7.27, 20.07], [-0.31, -3.05, 20.07], [-2.48, -4.7, 19.7], [-5.68, -0.48, 19.7]], "relaxed_positions_A": [[-3.2, -1.15, 7.53], [-3.2, -3.58, 8.43], [-1.6, -1.81, 9.33], [-1.6, -4.22, 10.31], [-3.2, -2.43, 11.33], [-1.6, -0.62, 12.3], [-1.6, -3.03, 13.28], [-3.2, -1.23, 14.26], [-3.19, -3.67, 15.29], [-1.58, -1.83, 16.23], [-4.81, -4.28, 17.22], [-3.23, -2.54, 17.97], [-1.6, -5.37, 7.53], [-1.6, -7.8, 8.43], [-6.39, -6.04, 9.33], [-6.4, -8.44, 10.31], [-1.6, -6.65, 11.33], [-6.4, -4.85, 12.3], [-6.39, -7.24, 13.28], [-1.6, -5.46, 14.27], [-1.62, -7.88, 15.27], [-0.01, -6.07, 16.27], [-3.18, -0.08, 17.21], [-1.64, -6.86, 18.21], [-6.4, -1.15, 7.53], [-6.39, -3.58, 8.43], [-4.8, -1.81, 9.33], [-4.8, -4.22, 10.31], [-0.0, -2.43, 11.33], [-4.8, -0.62, 12.3], [-4.79, -3.03, 13.27], [-6.39, -1.23, 14.26], [-6.38, -3.67, 15.26], [-4.81, -1.83, 16.2], [-1.58, -4.27, 17.18], [0.02, -2.49, 18.0], [-4.8, -5.37, 7.53], [-4.8, -7.8, 8.43], [-3.2, -6.04, 9.33], [-3.2, -8.44, 10.31], [-4.8, -6.65, 11.33], [-3.2, -4.85, 12.3], [-3.2, -7.25, 13.28], [-4.79, -5.45, 14.27], [-4.79, -7.87, 15.28], [-3.17, -6.06, 16.24], [0.02, -8.48, 17.14], [-4.74, -6.75, 18.08], [-1.36, -5.67, 30.79], [-4.56, -1.45, 30.79], [-3.53, -7.33, 30.42], [-0.33, -3.11, 30.42], [-1.36, -0.54, 30.05], [-4.56, -4.77, 30.05], [-2.5, -3.12, 28.71], [-5.7, -7.34, 28.71], [-3.53, -0.55, 28.34], [-0.33, -4.78, 28.34], [-2.5, -6.44, 27.97], [-5.7, -2.21, 27.97], [-1.36, -0.57, 26.62], [-4.56, -4.79, 26.62], [-3.53, -2.22, 26.25], [-0.33, -6.45, 26.25], [-1.36, -3.88, 25.88], [-4.56, -8.1, 25.88], [-2.5, -6.46, 24.54], [-5.69, -2.24, 24.54], [-3.52, -3.88, 24.2], [-0.32, -8.1, 24.18], [-2.49, -1.33, 23.81], [-5.7, -5.55, 23.79], [-1.37, -3.9, 22.54], [-4.52, -8.11, 22.5], [-3.53, -5.57, 22.12], [-0.35, -1.34, 22.11], [-1.32, -7.21, 21.68], [-4.53, -2.96, 21.7], [-2.54, -1.29, 20.24], [-5.6, -5.45, 20.29], [-3.49, -7.25, 20.1], [-0.42, -3.05, 20.19], [-2.48, -4.76, 19.75], [-5.71, -0.46, 19.76]], "largest_force_eV_per_A": 0.057}, "run_times": ["structure search with the learned potential PET-MAD and D3 (84 atoms): 161 s on 16 vCPUs (AMD EPYC).", "r²SCAN+rVV10 relaxation of a slab in our DFT code, 3 runs (36 to 84 atoms): 76 to 1,117 s each on 16 vCPUs (AMD EPYC, Intel Xeon).", "r²SCAN+rVV10 single point of a slab in our DFT code (84 atoms): 250 s on 60 vCPUs (AMD EPYC).", "r²SCAN+rVV10 single point of a slab in our DFT code, 2 runs (36 to 48 atoms): 38 to 80 s each on 16 vCPUs (AMD EPYC)."]}